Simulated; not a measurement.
{"formula": "ZrRh3", "space_group": "Pm-3m", "property": "relaxed structure and ground state", "method": {"name": "OFR2", "program": "VASP 6.6.1", "in_general": "The crystal is relaxed with density functional theory in VASP, a plane-wave PAW code, using OFR2, a meta-GGA functional that takes the density's Laplacian in place of the orbitals' kinetic energy, with spin. DFT starts from a learned potential's guess (PET-MAD or PET-OMat) where that lies near the starting structure, and from the starting structure too where the guess goes far. A few collinear magnetic orders are tried wherever a moment survives, and the relaxation keeps the starting symmetry unless such an order lowers it. All this is at 0 K, for perfectly ordered crystals, without zero-point energy, spin–orbit coupling, a Hubbard U or long-range dispersion forces. VASP gives the energies, forces and stresses, and our own optimiser moves the atoms and the cell, with the stress corrected for the finite cutoff. In our tests 14 of 17 magnets with up to four atoms gave a result, for 4 to 38 core-hours each, and most larger ones hadn't after three hours on 16 CPUs. Its stress missed its energy's slope by enough to move the volumes of elemental H, Mn and Fe by 4 to 5%, and its forces on Zr were noisy by up to 0.08 eV/Å. Two elements that it doesn't take here converged in it to energies that seem too low by over 0.1 eV per atom, and a compound could do the same.", "caveats": ["In our tests this functional took one or more elements, which it isn't run on, to energies that seem too low by over 0.1 eV per atom. A compound could do the same."]}, "values": {"volume_Å3_per_atom": 15.01, "density_g_per_cm3": 11.06, "formation_energy_eV_per_atom": -0.701, "band_gap_eV": 0.0, "magnetic_order": "none"}, "structure": {"cell": {"a": 3.916}, "sites": [["Zr", "1a", 0, 0, 0], ["Rh", "3c", 0, 0.5, 0.5]], "relaxed_in": "OFR2", "starting_structure": "a measured one from the Crystallography Open Database", "before_relaxation": {"space_group": "Pm-3m", "cell": {"a": 3.92}, "sites": [["Zr", "1a", 0, 0, 0], ["Rh", "3c", 0, 0.5, 0.5]]}}, "measured": ["Measured at an unlisted temperature: a = 3.920 Å (Institute of Physics Conference Series 37, 85, 1978; COD 1539035). The relaxed volume is 0.3% smaller."], "notes_on_the_results": {"notes": ["Relaxed ZrRh₃: space group Pm-3m, 4 atoms in the primitive cell, 15.01 Å³ per atom, 11.06 g/cm³", "Neighbours: Zr has 12 Rh at 2.77 Å [cuboctahedron]. Rh has 4 Zr at 2.77 Å and 8 Rh at 2.77 Å [cuboctahedron]. The shortest Zr–Zr distance is 3.92 Å.", "Formation energy: −0.701 eV per atom, from hcp Zr (space group P6_3/mmc) and fcc Rh (space group Fm-3m).", "Magnetism: no moments. No lower state came from starting with parallel spins.", "Band gap (OFR2): none, so it is a metal. The density of states at the Fermi level, averaged over about 0.1 eV, is 0.85 per eV per atom."]}, "run_times": {"this_calculation": ["VASP, OFR2 single point, 3 runs (4 atoms, light settings): from 7.6 min (500 k-points) to 14 min (500 k-points, spin-polarised) on 4 vCPUs, summing to 35 min.", "The learned potential PET-OMat, finite-difference Hessian to precondition DFT's relaxation, 2 runs (4 atoms): 11 to 14 s each on 4 vCPUs (Intel Xeon).", "VASP, OFR2 relaxation (4 atoms, 500 k-points, 3 steps): 7.7 min on 4 vCPUs (Intel Xeon).", "VASP, OFR2 relaxation (4 atoms, 2,048 k-points, 3 steps): 14 min on 16 vCPUs (Intel Xeon).", "VASP, OFR2 single point with band energies (4 atoms, 686 k-points, bands at 85 k-points): 9.8 min on 4 vCPUs (AMD EPYC).", "Together these used 7.1 vCPU-hours."]}}